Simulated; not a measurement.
{"formula": "Sr2PdAu2", "space_group": "C2/m", "property": "Mössbauer parameters", "of": {"nucleus": "197Au"}, "method": {"name": "r²SCAN", "program": "dft", "known_error": "Those of linear gold(I) were 11 to 38% too small, and those of square-planar gold(III) up to 1.9 mm/s off, most of all where the measured one is near zero."}, "notes": ["Spin–orbit coupling is left out, which can move the gradients at and beside Au. In our tests it moved some heavy elements' by next to nothing, and Bi's in Bi₂Se₃ by over half.", "The line was fitted to shifts from −1.47 to +2.45 mm/s, so one outside that range may be further off."], "values": {"sites": {"Au1": {"isomer_shift_mm_per_s": null, "quadrupole_splitting_mm_per_s": 3.12, "Vzz_1e21_V_per_m2": 29.2, "asymmetry": 0.22, "Vzz_axis": "at 87° to its shortest bond (to Pd)"}, "Au2": {"isomer_shift_mm_per_s": null, "quadrupole_splitting_mm_per_s": -2.02, "Vzz_1e21_V_per_m2": -17.4, "asymmetry": 0.77, "Vzz_axis": "at 12° to its shortest bond (to Pd)"}}}, "structure": {"cell": {"a": 11.41, "b": 4.427, "c": 11.949, "beta": 118.08}, "sites": [["Sr", "4i", 0.0476, 0, 0.3591], ["Sr", "4i", 0.1968, 0, 0.1134], ["Pd", "4i", 0.2779, 0, 0.6864], ["Au", "4i", 0.3667, 0, 0.4176], ["Au", "4i", 0.4771, 0, 0.1095]], "relaxed_in": "r²SCAN", "starting_structure": "a calculated one from the Alexandria database"}, "ground_state": {"method": "r²SCAN", "program": "dft", "energy_above_hull_meV_per_atom": 18, "magnetic_order": "none"}, "notes_on_the_results": {"notes": ["The parameters are for atoms at rest. Velocities are for the γ ray of 77.3 keV. The splitting has the sign of eQVzz, for the ground level's tabulated quadrupole moment Q of +547 mb (Stone, IAEA, INDC(NDS)-0833, 2021). A site's number counts its element's sites in the structure's order.", "At Au1 the isomer shift comes out as +5.51 mm/s.", "At Au2 the isomer shift comes out as +6.31 mm/s.", "By Löwdin's projections in the DFT code, Au1's d orbitals hold 9.71 electrons, and dxy + dx²−y² − (dxz + dyz)/2 − dz² is −0.02, with z along the axis of Vzz; Au2's d orbitals hold 9.72 electrons, and dxy + dx²−y² − (dxz + dyz)/2 − dz² is +0.01, with z along the axis of Vzz. These counts move charge from anions to cations, so they compare only between sites with like neighbours, and to about 0.03 electron. A positive imbalance makes Vzz more positive, but uneven p orbitals, which aren't counted, often outweigh it.", "The isomer shift is against a source in Pt, from the density at the nucleus by a straight line that is fitted to the measured shifts of 12 sites. It misses those by nearly a fifth of their range, so the shift isn't given as a value."]}, "run_times": {"this_property": ["r²SCAN single point with electric field gradients (10 atoms, 1,600 k-points): 95 s on 16 vCPUs (Intel Xeon).", "r²SCAN single point with electric field gradients on a coarser k-mesh as a check (10 atoms, 864 k-points): 29 s on 16 vCPUs (Intel Xeon).", "r²SCAN single point (10 atoms, 400 k-points): 22 s on 16 vCPUs (AMD EPYC).", "Together these used 39 vCPU-minutes."]}}